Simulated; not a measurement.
{"formula": "Rb4MgAs2", "space_group": "R-3m", "property": "Bader charges", "method": {"name": "r²SCAN+rVV10, with Bader's analysis of the density", "program": "our DFT code", "known_error": "In our tests on over 100 crystals, our DFT code's and VASP's mean charges of an element differed by 0.01 e in the median, and by about 0.3 e at most, in perchlorates, where our DFT code's match a calculation with all the electrons."}, "notes": ["A Bader charge is not an oxidation state: in a salt it's usually smaller, and in an alloy it also counts how the atoms share the space.", "Our own script averages the atoms' charges, and gives any maximum of the density on a bond between two like atoms of a non-metal or metalloid to those atoms."], "caution": "The crystal's structure or ground state is in some doubt; see the notes after the results.", "structure": {"cell": {"a": 6.062, "c": 28.176}, "sites": [["Rb", "6c", 0, 0, 0.2094], ["Rb", "6c", 0, 0, 0.394], ["Mg", "3a", 0, 0, 0], ["As", "6c", 0, 0, 0.0871]], "relaxed_in": "r²SCAN+rVV10", "starting_structure": "a calculated one from the Alexandria database"}, "values": {"mean_charges_e": {"Rb": 0.72, "Mg": 1.29, "As": -2.09}, "mean_basin_volumes_Å3": {"Rb": 34.7, "Mg": 16.4, "As": 67.3}}, "ground_state": {"method": "r²SCAN+rVV10", "program": "our DFT code", "energy_above_hull_meV_per_atom": 78, "magnetic_order": "none"}, "notes_on_the_results": {"notes": ["The basins leave out 3% of the cell, where the density is under 0.001 electrons per bohr³.", "The remaining notes are on the crystal's structure and ground state.", "At its size, the gap in r²SCAN+rVV10 is typically 20 to 40% too narrow, by our tests, and can be under half the real one."]}, "run_times": {"this_property": ["Our DFT code, r²SCAN+rVV10 single point with Bader charges (7 atoms, 196 k-points): 33 s on 4 vCPUs (Intel Xeon)."]}}